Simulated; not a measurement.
{"formula": "Ba2RhTiO6", "space_group": "Fm-3m", "property": "magnetic moments under pressure", "method": {"name": "r²SCAN, from cells of slightly less and more volume with the shape and atoms relaxed, at 0 K", "program": "dft", "known_error": "In our tests of r²SCAN on three strongly magnetic metals, the net moment's fall with pressure was within 12% of the measured one in two of them, but three times too small in YFe₂, and in 29 crystals whose d ln m/d ln V was 1 or more, another meta-GGA found no magnetic order in half, and typically differed by a factor of two in the rest."}, "notes": ["The remaining notes are on the crystal's structure and ground state.", "Without a U, r²SCAN can turn an insulating oxide or halide with moments into a metal.", "r²SCAN can give a metal moments that are too large, or that the real one lacks, and can choose the wrong order."], "caution": "The crystal's structure or ground state is in some doubt; see the notes after the results.", "values": {"log_moment_slope_with_log_volume": 0.2, "hydrostatic_bulk_modulus_GPa": 178}, "structure": {"cell": {"a": 7.989}, "sites": [["Ba", "8c", 0.25, 0.25, 0.25], ["Rh", "4a", 0, 0, 0], ["Ti", "4b", 0.5, 0.5, 0.5], ["O", "24e", 0.2526, 0, 0]], "relaxed_in": "r²SCAN", "starting_structure": "a calculated one from the Alexandria database"}, "ground_state": {"method": "r²SCAN", "program": "dft", "energy_above_hull_meV_per_atom": 12, "magnetic_order": "ferromagnetic"}, "notes_on_the_results": {"notes": ["With 2% less and more volume (steps of 0.02 in ln V), and the shape and atoms relaxed, in the same magnetic order, the pressure changes by +3.72 and −3.39 GPa, which is a bulk modulus of 178 GPa.", "The integral of the spin density's size, which is 0.12 μB per atom, changes by −0.40% when squeezed and by +0.41% when stretched, so d ln m/d ln V is 0.20. The net moment doesn't change.", "The remaining notes are on the crystal's structure and ground state.", "The Rh ions lie on a symmetry axis and, by a rough count from the net moment, may have their d level partly filled. Uniform strains that split it led to no clearly lower state, but no run started from a Jahn–Teller distortion that alternates from ion to ion. So r²SCAN could have missed a gap that needs such a distortion, or an order of the orbitals or charges.", "The ground state leaves out spin–orbit coupling, which is strong on Rh, and can change or remove the moments, and with them the order and any gap."]}, "run_times": {"this_property": ["r²SCAN relaxation in a fixed cell, 3 runs (10 atoms, 9×9×9 k-mesh, spin-polarised): from 6 s (1 step) to 12 s (3 steps) on 16 vCPUs, summing to 24 s."]}}